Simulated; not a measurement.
{"formula": "CsNaNbCl6", "space_group": "P-31c", "property": "magnetic ordering temperature, exchange couplings and magnons", "method": {"name": "r²SCAN+rVV10 fit to collinear orders' energies, with a classical Monte Carlo", "program": "The DFT code and UppASD 6.0.2", "known_error": "On insulators in our tests, it came within a quarter of the measured ordering temperature for 8 of 17, and was mostly too high."}, "notes": ["These values belong to the calculated collinear order, which may well not be the real one, and another order would have others.", "The couplings are from the energies of collinear orders, with the relaxed crystal held. 9 runs were made, in cells of up to 36 atoms. The k-meshes have 15 to 48 points. The order's distortion, which is averaged out of the structure, is left out of these runs too. It lowers the calculated order, so the model can understate that order's stability and its ordering temperature.", "The Curie–Weiss temperature is much rougher than an ordering temperature, and can have the wrong sign where couplings compete.", "With the same couplings, quantum spins S would have mean-field and Curie–Weiss temperatures (S + 1)/S times as large as these classical ones.", "The remaining notes are on the crystal's structure and ground state.", "Without a U, the gap in r²SCAN+rVV10 of a compound with moments on an open d shell can be several times too narrow.", "r²SCAN+rVV10 can choose the wrong magnetic order, or give one to a crystal that really has none."], "caution": "Some of these results are doubtful; see the notes after them.", "values": {"curie_temperature_K": null}, "structure": {"cell": {"a": 6.789, "c": 15.063}, "sites": [["Cs", "2b", 0, 0, 0], ["Na", "2c", "1/3", "2/3", 0.25], ["Nb", "2d", "2/3", "1/3", 0.25], ["Cl", "12i", 0.0362, 0.3843, 0.6557]], "relaxed_in": "r²SCAN+rVV10", "starting_structure": "a calculated one from the Alexandria database"}, "ground_state": {"method": "r²SCAN+rVV10", "program": "dft", "energy_above_hull_meV_per_atom": 72, "magnetic_order": "ferromagnetic", "kind_of_order_is_decided_in_this_method": false}, "notes_on_the_results": {"notes": ["Those differ slightly, which adds to the error of any difference between the runs, and can by itself fail a check.", "The fit is too poor for any of the figures below to be given as a value. Such a misfit comes from couplings of more than two spins, from orbitals that are filled differently in different orders, or from longer couplings than could be fitted.", "They are fitted to E = −Σ J e·e over pairs of unit vectors, so a positive J favours parallel spins. There are 2 couplings, out to 8.5 Å, which take in those of longer bonds. Of the couplings, 1 is too small to tell from none, and taken as none. The fit misses the energies by 2.4 meV per spin, where those energies span 7.3 meV per spin. The spins are Nb 1.0 μB, by the orders' net moments.", "The chief couplings in meV, each with the first atom's number of such neighbours: Nb–Nb −0.95 (6 at 6.79 Å).", "All of one atom's couplings add up to: Nb −5.72 meV.", "Cooled in UppASD, the model ends in a spiral or canted state, 4.3 meV per spin below this order. In that state the Nb–Nb pairs at 6.79 Å that are parallel in this order have a mean cosine of −0.50. The gain is under twice what the fit misses its own energies by, so it doesn't show which state is really lower.", "In a classical Monte Carlo (UppASD) the cooled state orders at 3.5 K, against 11 K in mean field. That state isn't the collinear order that was calculated. In one direction its order has next to no stiffness, since its layers or chains are hardly coupled or since couplings cancel, and a lone layer or chain of such spins never quite orders. So the Monte Carlo's figure is only an estimate: the temperature at which the order spreads across the finite sample that was simulated, or across one of its layers. Whether and where the real crystal orders would depend on its anisotropy and on quantum fluctuations, which are left out. The Curie–Weiss temperature is −22 K for these classical spins.", "The remaining notes are on the crystal's structure and ground state.", "The magnetic order is undecided, since the lowest states are too close to rank with confidence.", "The gap depends on the order: in r²SCAN+rVV10 and on the same k-points, another state, with opposed spins and no net moment, has a gap that is 0.05 eV wider.", "A distortion to a lower symmetry strains the crystal by up to 0.8% and shifts atoms by up to 0.04 Å, which is averaged out in the structure that is given."]}, "run_times": {"this_property": ["r²SCAN+rVV10 single point, 4 runs (spin-polarised): from 17 s (18 atoms, 48 k-points) to 68 s (36 atoms, 25 k-points) on 16 vCPUs, summing to 2.5 min.", "r²SCAN+rVV10 single point, 5 runs (36 atoms, spin-polarised): from 12 s to 22 s (both of those: 20 k-points) on 16 vCPUs (AMD EPYC), summing to 84 s.", "UppASD, classical Heisenberg Monte Carlo temperature scan with the model's ground state (2 spins and 6 couplings per cell, supercells of some thousands of spins): 66 s on 16 vCPUs (AMD EPYC).", "Together these used 81 vCPU-minutes."]}}